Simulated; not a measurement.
{"formula": "Rb3CuHg2Cl9", "space_group": "C2/m", "property": "orbital make-up of the electronic states", "method": {"name": "r²SCAN+U+rVV10 (U = 3 eV on Cu), with Löwdin's projections of the states", "program": "our DFT code", "known_error": "In our tests on eleven compounds of Cr to Ni, VASP's U, which acts on other orbitals than our DFT code's, gave the d states 1 to 9 points more of the valence edge, in one made the lowest empty state another band's, and moved the d states' centre up by up to 0.4 eV and the anion's p down by up to 0.6 in the five where those were compared, while another choice of orbitals often changes a share by 10 to 60% of itself."}, "notes": ["Our DFT code projects the states on free atoms' orbitals, made orthogonal by Löwdin's method, and our own script averages over energy, so counts and shares are approximate.", "A shell's centre is the mean energy of the middle 80% of its filled states, over all its element's atoms, and its marks are the means around their 10% and 90% points. Its count includes its share of the bonds, so a formally empty shell has one too.", "Energies are from the valence-band top, and states are counted down to −12 eV, or −17 for Rb 4p, Hg 5d and Cl 3p. A shell may have gaps between its marks, so its centre is a mean and needn't be a level. Weight in a distant band can pull a mark far out, and the centre too.", "The U lowers the filled states of the shell that it acts on and raises the empty ones, so these figures depend on its size.", "The shares of the highest filled and the lowest empty state are means over any states that are degenerate with them. Those within 0.3 eV can differ, since a flatter band nearby can outweigh that state.", "The rest of the states lies in shells that aren't named, such as most elements' outer s, or in no orbital, as between the atoms. Most metals' empty p shells aren't projected on, so their neighbours' counts and shares take in part of that weight.", "These states are calculated without spin–orbit coupling, which would split Hg 5d and Rb 4p.", "The remaining notes are on the crystal's structure and ground state.", "In our tests on five chlorides and bromides, the gap in r²SCAN with a U was up to 1.5 eV too narrow.", "r²SCAN+U+rVV10 can choose the wrong magnetic order, or give one to a crystal that really has none.", "With a U, an order of the d orbitals can distort a crystal far more than it really does."], "caution": "The crystal's structure or ground state is in some doubt; see the notes after the results.", "structure": {"cell": {"a": 12.73, "b": 7.164, "c": 8.851, "beta": 90.47}, "sites": [["Rb", "2a", 0, 0, 0], ["Rb", "4i", 0.3312, 0, 0.3169], ["Cu", "2c", 0, 0, 0.5], ["Hg", "4i", 0.3385, 0, 0.8179], ["Cl", "2b", 0, 0.5, 0], ["Cl", "4e", 0.25, 0.25, 0], ["Cl", "4i", 0.1962, 0, 0.6264], ["Cl", "8j", 0.0515, 0.2274, 0.3305]], "relaxed_in": "r²SCAN+U+rVV10 (U = 3 eV on Cu)", "starting_structure": "a calculated one from the Alexandria database"}, "values": {"filled_shells": {"Rb 4p": {"electrons_per_atom": 6.0, "centre_eV": -9.32, "lower_mark_eV": -9.4, "upper_mark_eV": -9.3}, "Cu 3d": {"electrons_per_atom": 9.4, "centre_eV": -3.57, "lower_mark_eV": -4.8, "upper_mark_eV": -1.7}, "Hg 5d": {"electrons_per_atom": 9.9, "centre_eV": -5.9, "lower_mark_eV": -6.5, "upper_mark_eV": -4.0}, "Cl 3p": {"electrons_per_atom": 5.6, "centre_eV": -2.03, "lower_mark_eV": -4.6, "upper_mark_eV": -1.0}}, "shares_within_0.3_eV_of_the_valence_band_top_percent": {"Cl 3p": 77, "Hg 5d": 12, "Cu 3d": 9, "the rest": 2}, "shares_within_0.3_eV_of_the_conduction_band_bottom_percent": {"Cu 3d": 46, "Cl 3p": 43, "Hg 5d": 2, "the rest": 8}, "shares_of_the_highest_filled_state_percent": {"Cl 3p": 78, "Hg 5d": 12, "Cu 3d": 9, "the rest": 1}, "shares_of_the_lowest_empty_state_percent": {"Cu 3d": 50, "Cl 3p": 40, "Hg 5d": 1, "the rest": 8}}, "ground_state": {"method": "r²SCAN+U+rVV10", "program": "our DFT code", "energy_above_hull_meV_per_atom": 30, "magnetic_order": "antiferromagnetic"}, "notes_on_the_results": {"notes": ["The highest energy at which Rb 4p holds most of the states is −9.25 eV, and the next band begins 2.50 eV above that.", "The remaining notes are on the crystal's structure and ground state.", "The crystal's relaxation began in space group P-3m1 with 15 atoms in the primitive cell, and didn't keep that symmetry.", "The electrons with a U may settle in several states, and this is the lowest that a search found in this cell."]}, "run_times": {"this_property": ["Our DFT code, r²SCAN+U+rVV10 single point with density of states (30 atoms, 45 k-points, 324-point k-mesh for the density of states, spin-polarised): 16 min on 16 vCPUs (Intel Xeon)."]}}